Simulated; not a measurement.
{"formula": "Sc2Zr3Ru2", "space_group": "C2/m", "property": "relaxed structure and formation energy", "method": {"name": "r²SCAN", "program": "dft", "known_error": "On alloys and other crystals with few anions or none in our tests, it missed measured formation enthalpies by 0.05 eV per atom and volumes by 1.5% on average. Its competing phases and elements may have used any of our builds. Put on one zero, their energies agreed within 0.13 meV per atom in nine of ten, but about one magnetic run in fifty ended in another state."}, "notes": ["A learned potential took the relaxation's first steps, and DFT finished it. No distortion of lower symmetry was looked for, except any that an order of spins or orbitals brings, so the crystal may be unstable against one.", "The hull is built from a list of measured and predicted phases of these elements, in the same method. Most of those were relaxed by a learned potential and then loosely by DFT, which in a few left the potential's cell as it was.", "In our tests the cohesive energies of 22 transition metals missed by 0.4 eV per atom on average, and a compound carries its elements' errors in proportion.", "The states at the Fermi level are averaged over about 0.1 eV.", "A label such as Zr1 counts that element's sites, in the structure's order.", "The formation energy is relative to hcp Sc (ferromagnetic in r²SCAN, unlike the real metal; the moments lower that metal by about 40 meV per Sc atom), ω-Zr (lower in r²SCAN than its usual form) and hcp Ru.", "Our list of phases has no other structure of this formula, so none was compared."], "values": {"formation_energy_eV_per_atom": -0.355, "energy_above_hull_meV_per_atom": 77, "cohesive_energy_eV_per_atom": 5.74, "band_gap_eV": 0.0, "states_at_fermi_level_per_eV_per_atom": 0.97, "unenhanced_sommerfeld_coefficient_mJ_per_K2_per_mol_of_atoms": 2.28, "density_g_per_cm3": 6.46, "volume_Å3_per_atom": 20.76, "magnetic_order": "none", "dimensions_of_bonding": 3, "is_polar": false, "nearest_neighbours_Å": {"Zr–Ru": 2.66, "Sc–Ru": 2.74}, "neighbours": {"Sc": "2 Ru at 2.74 Å (76° apart), 7 Zr at 3.29 to 3.49 Å and 4 Sc (2 at 3.36 and 2 at 3.38 Å)", "Zr1": "4 Ru at 2.74 Å, 6 Sc (4 at 3.30 and 2 at 3.49 Å) and 4 Zr (2 at 3.35 and 2 at 3.38 Å)", "Zr2": "3 Ru (1 at 2.66 and 2 at 2.69 Å), 6 Zr at 3.20 to 3.38 Å and 4 Sc (2 at 3.29 and 2 at 3.47 Å)", "Ru": "5 Zr (1 at 2.66, 2 at 2.69 and 2 at 2.74 Å) and 2 Sc at 2.74 Å"}, "shortest_distances_of_other_pairs_Å": {"Ru–Ru": 3.38}, "lowest_mixture_of_other_formulas": [{"formula": "ScZr5Ru6", "space_group": "Cmmm", "share_of_atoms": 0.35, "formation_energy_eV_per_atom": -0.735, "structure_is_from": "Alexandria"}, {"formula": "Sc2Ru", "space_group": "I4/mmm", "share_of_atoms": 0.332, "formation_energy_eV_per_atom": -0.506, "structure_is_from": "OQMD"}, {"formula": "ScZr8", "space_group": "P6/mmm", "share_of_atoms": 0.318, "formation_energy_eV_per_atom": -0.02, "structure_is_by_analogy": true}], "energy_above_that_mixture_meV_per_atom": 77}, "structure": {"cell": {"a": 11.312, "b": 3.384, "c": 8.51, "beta": 116.85}, "sites": [["Sc", "4i", 0.3457, 0, 0.1851], ["Zr", "2a", 0, 0, 0], ["Zr", "4i", 0.1143, 0, 0.4383], ["Ru", "4i", 0.3208, 0, 0.756]], "relaxed_in": "r²SCAN", "before_relaxation": {"source": "a calculated one from the Alexandria database", "space_group": "C2/m", "cell": {"a": 11.365, "b": 3.381, "c": 8.49, "beta": 116.39}, "sites": [["Sc", "4i", 0.3475, 0, 0.1843], ["Zr", "2a", 0, 0, 0], ["Zr", "4i", 0.1148, 0, 0.4412], ["Ru", "4i", 0.3216, 0, 0.7586]]}}, "notes_on_the_results": {"notes": ["No lower state came from starting with parallel or opposed spins."]}, "run_times": {"relaxation_and_ground_state": ["The learned potential PET-MAD, first guess at the structure, which DFT may not use (7 atoms): 15 s on 4 vCPUs (Intel Xeon).", "r²SCAN single point, 16 runs (7 atoms): from 11 s (240 k-points, light settings) to 45 s (240 k-points, spin-polarised, light settings) on 4 vCPUs (Intel Xeon), summing to 7.4 min.", "r²SCAN single point, 5 runs: from 11 s (7 atoms, 735 k-points) to 22 s (14 atoms, 120 k-points, spin-polarised, light settings) on 16 vCPUs (AMD EPYC), summing to 93 s.", "r²SCAN relaxation (7 atoms, 288 k-points, 6 steps): 14 s on 16 vCPUs (AMD EPYC).", "r²SCAN single point with band energies (7 atoms, 300 k-points, bands at 424 k-points): 11 s on 16 vCPUs (AMD EPYC).", "Together these used 62 vCPU-minutes."]}}